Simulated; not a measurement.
{"formula": "BaTi2O5", "space_group": "Pnma", "property": "lattice thermal conductivity", "of": {"temperature_K": 600}, "method": {"name": "the phonons' Boltzmann equation with three-phonon, four-phonon and isotope scattering, and wave-like tunnelling between branches, on forces from r²SCAN", "program": "The DFT code, phono3py 4.13 and FourPhonon 1.3, with our own scripts for the force constants", "known_error": "In our test of r²SCAN near 300 K on 7 crystals with such strongly damped phonons, it was typically a factor of 1.4 from the measured value, and mostly too low."}, "notes": ["The crystal is taken as perfectly ordered, and any mixing of its elements on one kind of site, as in a solid solution, would usually lower the conductivity, and greatly if their masses differ widely.", "The conductivity is a mean over directions, for the perfect lattice as it is at 0 K, whether or not that survives to this temperature.", "The force constants were fitted to the forces in 46 randomly displaced supercells, with Born charges found by perturbation theory with r²SCAN.", "The strongest bonds set the cubic forces' share, which says little of a loosely held atom.", "The carriers' medians are weighted by the heat that each mode carries, and that of the free path needn't be the product of the other two. These medians follow whichever modes still carry the heat, so more scattering can raise them.", "Branches are counted from the lowest at each wavevector.", "The phonons' mesh has 165 wavevectors, and a listed mode's share of the heat is that of all its equivalent wavevectors together. The modes nearest Γ also stand for the longer waves that the mesh misses, so their shares, and those of the lowest frequencies, depend on the mesh.", "Tunnelling between branches is in the conductivity, and is left out of the shares of the heat and of the medians.", "The grains' walls are taken to scatter every phonon. The values by axis within one grain have the bulk crystal's tunnelling.", "An element's sites are numbered in the order in which the structure lists them.", "Wavevectors q are in the reciprocal axes of the conventional cell.", "The remaining notes are on the crystal's structure and ground state.", "In a wide-gap oxide of Ti, V, Nb, Ta, Mo or W, the gap in r²SCAN is typically 0 to 15% below the measured edge of absorption, by our tests."], "caution": "Some of these results are doubtful; see the notes after them.", "structure": {"cell": {"a": 10.304, "b": 3.919, "c": 10.913}, "sites": [["Ba", "4c", 0.05, 0.25, 0.177], ["Ti", "4c", 0.1468, 0.25, 0.5923], ["Ti", "4c", 0.2662, 0.25, 0.8974], ["O", "4c", 0.0996, 0.25, 0.9246], ["O", "4c", 0.1992, 0.25, 0.417], ["O", "4c", 0.2654, 0.25, 0.7201], ["O", "4c", 0.3258, 0.25, 0.0694], ["O", "4c", 0.4893, 0.25, 0.8508]], "relaxed_in": "r²SCAN", "starting_structure": "a calculated one from the Materials Project"}, "values": {"conductivity_W_per_m_K": 2.4, "conductivity_by_axis_W_per_m_K": {"a": 1.8, "b": 3.1, "c": 2.2}, "isotopically_pure_conductivity_W_per_m_K": 2.4, "conductivity_in_100_nm_grains_W_per_m_K": 2.1, "conductivity_by_axis_within_one_100_nm_grain_W_per_m_K": {"a": 1.5, "b": 2.7, "c": 2.0}, "frequency_below_which_heat_is_carried_in_100_nm_grains_cm-1": {"50%": 81, "90%": 531}, "percent_of_heat_by_the_lowest_three_branches_in_100_nm_grains": 44, "lattice_thermal_diffusivity_mm2_per_s": 0.85, "isochoric_heat_capacity_MJ_per_m3_K": 2.78, "heat_carriers": {"median_free_path_nm": 8.2, "median_speed_km_per_s": 2.9, "median_lifetime_ps": 3.4, "percent_of_heat_capacity_that_carries_half_the_heat": 0.74}, "frequency_below_which_heat_is_carried_cm-1": {"50%": 61, "90%": 438}, "percent_of_heat_by_frequency_cm-1": {"0 to 100": 62, "100 to 200": 14, "200 to 300": 6, "300 to 400": 7, "400 to 500": 1, "500 to 600": 3, "600 to 700": 3, "over 700": 3}, "percent_of_heat_by_branch": {"1": 19, "2": 22, "3": 12, "4": 1, "5": 2, "6": 1, "7 to 96": 43}, "modes_that_carry_the_most_heat": [{"branch": 2, "at": "q = (0, 1/11, 0)", "equivalent_wavevectors": 2, "frequency_cm-1": 31, "speed_km_per_s": 3.8, "lifetime_ps": 21, "percent_of_heat": 3.7}, {"branch": 2, "at": "q = (1/5, 1/11, 0)", "equivalent_wavevectors": 4, "frequency_cm-1": 37, "speed_km_per_s": 3.5, "lifetime_ps": 14, "percent_of_heat": 3.3}, {"branch": 1, "at": "q = (0, 1/11, 0)", "equivalent_wavevectors": 2, "frequency_cm-1": 29, "speed_km_per_s": 3.7, "lifetime_ps": 19, "percent_of_heat": 3.2}, {"branch": 3, "at": "q = (0, 1/11, 0)", "equivalent_wavevectors": 2, "frequency_cm-1": 53, "speed_km_per_s": 6.0, "lifetime_ps": 7.3, "percent_of_heat": 3.2}, {"branch": 2, "at": "q = (1/5, 0, 0)", "equivalent_wavevectors": 2, "frequency_cm-1": 25, "speed_km_per_s": 3.8, "lifetime_ps": 21, "percent_of_heat": 2.8}, {"branch": 2, "at": "q = (0, 0, 1/3)", "equivalent_wavevectors": 2, "frequency_cm-1": 40, "speed_km_per_s": 3.7, "lifetime_ps": 11, "percent_of_heat": 2.7}, {"branch": 1, "at": "q = (1/5, 0, 0)", "equivalent_wavevectors": 2, "frequency_cm-1": 21, "speed_km_per_s": 3.2, "lifetime_ps": 28, "percent_of_heat": 2.7}, {"branch": 1, "at": "q = (0, 0, 1/3)", "equivalent_wavevectors": 2, "frequency_cm-1": 34, "speed_km_per_s": 3.2, "lifetime_ps": 14, "percent_of_heat": 2.6}], "heat_capacity_weighted_anharmonic_linewidth_percent_of_frequency": 5.4, "cubic_forces_at_classical_thermal_displacements_percent_of_harmonic": 20, "four_phonon_percent_of_heat_carrying_phonons_scattering": 10, "tunnelling_percent_of_conductivity": 32}, "ground_state": {"method": "r²SCAN", "program": "dft", "energy_above_hull_meV_per_atom": 1, "magnetic_order": "none"}, "notes_on_the_results": {"notes": ["The conductivity would be 7% higher without four-phonon scattering, and unchanged in the relaxation-time approximation.", "Our own correction for the longest sound waves, which phono3py's mesh samples poorly, gives 11% of the conductivity.", "Tunnelling isn't calculated again for the mean values without four-phonon scattering, with one isotope of each element and in grains, but is held at 0.74 W/(m K).", "By the fitted force constants, the lowest optical mode at Γ is 69 cm⁻¹, moving the atoms mostly along a, with 82% of its kinetic energy on Ba and 11% on O; and the lowest mode of the waves that double the cell, at q = (1/2, 0, 1/2), is 48 cm⁻¹, with 72% of its kinetic energy on Ba, 15% on Ti (10% on Ti2) and 13% on O.", "At 600 K its phonons are strongly damped. Heat then also shifts their frequencies, which is left out, and can change the value by a third or more.", "A separate calculation of its harmonic spectrum, by frozen waves, found no imaginary mode at its own wavevectors."]}, "run_times": {"this_property": ["Drawing of randomly displaced supercells: 2 s on 4 vCPUs (Intel Xeon).", "r²SCAN single point, 50 runs: from 12 s (96 atoms, 4 k-points) to 75 s (160 atoms, 2×2×2 k-mesh) on 16 vCPUs (AMD EPYC), summing to 20 min.", "r²SCAN DFPT permittivity and Born charges with their ground state (32 atoms, 24 k-points, further k-points of its own for the field's response): 19 s on 16 vCPUs (AMD EPYC).", "phono3py and FourPhonon, phonon Boltzmann transport with three-phonon scattering and randomly sampled four-phonon processes, after a fit of force constants to given forces (32 atoms, 165 three-phonon q-points): 9.9 min on 16 vCPUs (AMD EPYC).", "Together these used 8.1 vCPU-hours."]}}